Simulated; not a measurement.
{"formula": "KSc2F7", "space_group": "Cmmm", "property": "pair of antisites", "of": {"defect": "K and Sc on each other's sites", "charge": 0}, "method": {"name": "r²SCAN supercell, relaxed in a fixed cell", "program": "dft", "known_error": "It wasn't checked against measurement; in our tests larger cells changed it by up to 0.52 eV, and may change it by more where the two atoms aren't neighbours or leave their sites."}, "notes": ["Two nearby atoms of unlike elements, from among K and Sc, were exchanged in a supercell of 60 atoms that repeats every 10.2 Å, and all atoms were relaxed in the fixed cell.", "Only the neutral defect was calculated, though in a crystal with a gap a charged one may cost less.", "The remaining notes are on the crystal's structure and ground state.", "The gap of a halide in r²SCAN is typically 25 to 35% too narrow, by our tests."], "structure": {"cell": {"a": 6.525, "b": 10.59, "c": 4.043}, "sites": [["K", "2a", 0, 0, 0], ["Sc", "4j", 0, 0.3068, 0.5], ["F", "2c", 0.5, 0, 0.5], ["F", "4i", 0, 0.2968, 0], ["F", "8q", 0.1893, 0.1444, 0.5]], "relaxed_in": "r²SCAN", "starting_structure": "a calculated one from the Materials Project"}, "values": {"energy_to_exchange_two_nearby_atoms_eV": 2.74}, "ground_state": {"method": "r²SCAN", "program": "dft", "energy_above_hull_meV_per_atom": 0, "magnetic_order": "none"}, "notes_on_the_results": {"notes": ["The cheapest pair is K–Sc (4.35 Å), whose exchange takes 2.74 eV.", "The mean distance to the atoms that were nearest to each site goes from 2.88 to 2.60 Å with Sc on K's site (10 F, which end at 1.88 to 4.00 Å) and from 2.07 to 2.76 Å with K on Sc's site (7 F, which end at 2.44 to 3.48 Å). Those atoms are each site's nearest before the swap, and needn't be so afterwards. The distances that shorten by 0.4 Å or more, to under 3.6 Å, are 1 F–Sc from 2.82 to 1.88 Å, 2 F–Sc from 2.82 to 2.03 Å, 1 F–Sc from 4.60 to 2.09 Å, 1 F–Sc from 4.11 to 2.10 Å, 2 F–Sc from 2.82 to 2.18 Å, 1 F–K from 3.14 to 2.57 Å and 50 more, which may include new bonds. In all, 1 Sc and 12 F move by 0.6 to 2.6 Å.", "The crystal's gap in r²SCAN is 6.55 eV, and the swap leaves no level deep in it, and no free electrons or holes.", "A learned potential (PET-OMat) gave DFT its first guesses. It also pushed the atoms around this pair to look for other minima, and the lowest that it reached in that way led DFT to the form that counts. Also relaxed: K–Sc (4.35 Å) from its first guess, 0.40 eV higher; K–Sc (3.83 Å) from its first guess, 0.63 eV higher; K–Sc (3.83 Å) from a pushed guess, 0.81 eV higher."]}, "run_times": {"this_property": ["The learned potential PET-OMat, relaxations of a supercell with an antisite pair (60 atoms, 2 defect positions): 2.8 min on 16 vCPUs (AMD EPYC).", "r²SCAN relaxation in a fixed cell, 5 runs (60 atoms, 9 k-points): from 28 s (6 steps) to 56 s (13 steps) on 16 vCPUs (AMD EPYC), summing to 3.5 min.", "r²SCAN single point, 10 runs (60 atoms): from 22 s (9 k-points, spin-polarised) to 31 s (24 k-points) on 16 vCPUs (AMD EPYC), summing to 4.2 min.", "r²SCAN single point, 2 runs (10 atoms): 5 s (54 k-points) and 8 s (144 k-points) on 4 vCPUs (AMD EPYC).", "Together these used 2.8 vCPU-hours.", "Its runs, timed or not, include those on the perfect crystal."]}}